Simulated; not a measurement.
{"formula": "ZnSeO4·H2O", "space_group": "C2/c", "property": "spin–orbit splittings at the band edges", "method": {"name": "r²SCAN with spin–orbit coupling", "program": "dft", "known_error": "In our tests on 11 semiconductors with no atom heavier than tellurium, r²SCAN's split-off energies were typically 5% under the measured ones (in Carrier and Wei, arXiv:cond-mat/0403409), while its gaps are usually too narrow, and its spin splittings have had only one test against measurement (Sakano et al., arXiv:1205.3005)."}, "notes": ["The bands, and so the gap, were made self-consistent with spin–orbit coupling, with no atom moved.", "The crystal has an inversion, which with time reversal keeps every level twofold, so no band's spins are split.", "The remaining notes are on the crystal's structure and ground state.", "The gap in r²SCAN is typically 20 to 30% too narrow, by our tests."], "structure": {"cell": {"a": 6.997, "b": 8.063, "c": 7.62, "beta": 116.27}, "sites": [["Zn", "4c", 0.25, 0.25, 0], ["H", "8f", 0.081, 0.0485, 0.7025], ["Se", "4e", 0, 0.4149, 0.25], ["O", "4e", 0, 0.8788, 0.25], ["O", "8f", 0.0124, 0.3002, 0.078], ["O", "8f", 0.2158, 0.467, 0.8456]], "relaxed_in": "r²SCAN", "starting_structure": "a calculated one from the Materials Project"}, "values": {"r²SCAN_gap_without_the_coupling_eV": 3.68, "r²SCAN_gap_with_the_coupling_eV": 3.68, "valence_top_at": "Γ", "conduction_bottom_at": "Γ", "valence_spin_splitting_meV": 0, "valence_spin_splitting_coefficient_α_eV_Å": 0, "conduction_spin_splitting_meV": 0, "conduction_spin_splitting_coefficient_α_eV_Å": 0}, "ground_state": {"method": "r²SCAN", "program": "dft", "energy_above_hull_meV_per_atom": 0, "magnetic_order": "none"}, "notes_on_the_results": {"notes": ["Without the coupling, neither edge is a threefold level that lies clear of the other bands, so no split-off energy is given."]}, "run_times": {"this_property": ["r²SCAN+SOC single point with band energies (18 atoms, 48 k-points, with a search for the band edges over many further k-points): 13 s on 16 vCPUs (AMD EPYC)."]}}